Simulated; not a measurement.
{"formula": "Y3Zn8Ga3", "space_group": "Immm", "property": "Bader charges", "method": {"name": "r²SCAN, with Bader's analysis of the density", "program": "our DFT code", "known_error": "In our tests on over 100 crystals, our DFT code's and VASP's mean charges of an element differed by 0.01 e in the median, and by about 0.3 e at most, in perchlorates, where our DFT code's match a calculation with all the electrons."}, "notes": ["Sites are numbered by element in the order of the structure's list, and are given only where an element's atoms differ by 0.05 e or more.", "A Bader charge is not an oxidation state: in a salt it's usually smaller, and in an alloy it also counts how the atoms share the space.", "Our own script averages the atoms' charges, and gives any maximum of the density on a bond between two like atoms of a non-metal or metalloid to those atoms.", "Electrons between the atoms, as in an electride, count as an atom's unless the density has a maximum there."], "structure": {"cell": {"a": 4.201, "b": 9.568, "c": 12.381}, "sites": [["Y", "2a", 0, 0, 0], ["Y", "4i", 0, 0, 0.3125], ["Zn", "8l", 0, 0.2716, 0.1428], ["Zn", "8l", 0, 0.3705, 0.3361], ["Ga", "2d", 0.5, 0, 0.5], ["Ga", "4h", 0, 0.2165, 0.5]], "relaxed_in": "r²SCAN", "starting_structure": "a calculated one from the Alexandria database"}, "values": {"mean_charges_e": {"Y": 1.64, "Zn": -0.45, "Ga": -0.45}, "charges_of_unlike_sites_e": {"Zn1": -0.37, "Zn2": -0.52}, "mean_basin_volumes_Å3": {"Y": 16.1, "Zn": 17.8, "Ga": 19.5}}, "ground_state": {"method": "r²SCAN", "program": "our DFT code", "energy_above_hull_meV_per_atom": 54, "magnetic_order": "none"}, "run_times": {"this_property": ["Our DFT code, r²SCAN single point with Bader charges (14 atoms, 400 k-points): 16 s on 16 vCPUs (AMD EPYC)."]}}